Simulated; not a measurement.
{"formula": "ZrS2", "space_group": "P6_3mc", "property": "Seebeck coefficient against doping and temperature", "of": {"carriers": "holes"}, "method": {"name": "Boltzmann equation at a constant relaxation time, on r²SCAN's bands with spin–orbit coupling and without rVV10", "program": "The DFT code and BoltzTraP2 26.3.1", "known_error": "In our only tests with gaps over 1 eV in r²SCAN, on three oxides and TiCoSb, whose gaps reach 2.2 eV, it fell short of all 14 measured coefficients, typically by a third. Our checks add no k-points between the lines that a note describes, so a value can occasionally be off by several times what they show, above all where many bands cross near an edge, as in a supercell."}, "notes": ["Each mass is that of one parabolic band with as many holes and the same conductivity or Seebeck coefficient. Those are of the holes alone, and count the undoped crystal's own among them.", "The values without an axis are for grains of all orientations side by side.", "While one sign of carrier conducts, the coefficient depends on how the relaxation time changes with energy, and not on its length. The second set of values has scattering in proportion to the density of states, which in doped crystals missed measurements by more, nearly always falling short, and sometimes had the wrong sign.", "Doping only moves the Fermi level in the static crystal's bands, which is crude at 10²¹ per cm³. Phonon drag and polarons are left out, and whether the crystal can be so doped or so heated isn't calculated.", "The remaining notes are on the crystal's structure and ground state.", "The gap in r²SCAN+rVV10 is typically 20 to 30% too narrow, by our tests."], "caution": "Some of these results are doubtful; see the notes after them.", "values": {"net_doping_per_cm3": [1e+18, 1e+19, 1e+20, 1e+21], "seebeck_coefficient_microvolt_per_K": {"300 K": [594, 396, 197, 49], "600 K": [661, 462, 265, 98], "900 K": [659, 512, 315, 139]}, "seebeck_coefficient_with_scattering_by_density_of_states_microvolt_per_K": {"300 K": [594, 396, 194, 21], "600 K": [639, 441, 241, 54], "900 K": [650, 473, 274, 86]}, "seebeck_coefficient_by_axis_microvolt_per_K": {"a": {"300 K": [622, 424, 226, 75], "600 K": [708, 509, 312, 137], "900 K": [635, 564, 368, 180]}, "c": {"300 K": [586, 388, 188, 30], "600 K": [640, 442, 244, null], "900 K": [674, 479, 281, null]}}, "conductivity_over_relaxation_time_1e18_per_ohm_m_s": {"300 K": [0.031, 0.31, 3.1, 28], "600 K": [0.03, 0.3, 3.0, 28], "900 K": [0.03, 0.29, 2.8, 27]}, "conductivity_over_relaxation_time_by_axis_1e18_per_ohm_m_s": {"a": {"300 K": [0.01, 0.1, 1.1, 18], "600 K": [0.013, 0.14, 1.4, 19], "900 K": [0.018, 0.17, 1.7, 21]}, "c": {"300 K": [0.072, 0.72, 7.0, 48], "600 K": [0.062, 0.62, 6.1, 44], "900 K": [0.054, 0.53, 5.1, 39]}}, "undoped_seebeck_coefficient_microvolt_per_K": {"600 K": -126, "900 K": -93}, "undoped_seebeck_coefficient_with_scattering_by_density_of_states_microvolt_per_K": {"600 K": 467, "900 K": 301}, "undoped_seebeck_coefficient_by_axis_microvolt_per_K": {"a": {"600 K": -765, "900 K": -468}, "c": {"600 K": 1160, "900 K": 808}}, "undoped_conductivity_over_relaxation_time_1e18_per_ohm_m_s": {"600 K": 9.5e-05, "900 K": 0.0099}, "undoped_conductivity_over_relaxation_time_by_axis_1e18_per_ohm_m_s": {"a": {"600 K": 9.5e-05, "900 K": 0.01}, "c": {"600 K": 9.5e-05, "900 K": 0.0087}}, "undoped_carriers_of_each_sign_per_cm3": {"600 K": 1500000000000000.0, "900 K": 1.6e+17}, "fermi_level_below_the_valence_band_top_eV": {"300 K": [-0.13, -0.07, 0.0, 0.17], "600 K": [-0.29, -0.17, -0.04, 0.16], "900 K": [-0.47, -0.3, -0.11, 0.14]}, "conductivity_mass_in_electron_masses": {"300 K": [0.91, 0.91, 0.92, 1.0], "600 K": [0.95, 0.95, 0.95, 1.0], "900 K": [0.99, 0.99, 0.99, 1.1]}, "seebeck_mass_in_electron_masses": {"300 K": [2.2, 2.2, 2.0, 1.7], "600 K": [1.8, 1.8, 1.8, 1.8], "900 K": [1.8, 1.8, 1.8, 1.8]}, "highest_power_factor_over_relaxation_time_1e10_W_per_m_K2_s": {"300 K": 12, "600 K": null, "900 K": 52}, "doping_at_that_power_factor_per_cm3": {"300 K": 1e+20, "600 K": null, "900 K": 1e+21}, "seebeck_coefficient_at_that_power_factor_microvolt_per_K": {"300 K": 171, "600 K": null, "900 K": 139}, "gap_of_these_bands_eV": 1.29}, "structure": {"cell": {"a": 3.677, "c": 11.854}, "sites": [["Zr", "2b", "1/3", "2/3", 0], ["S", "2a", 0, 0, 0.1216], ["S", "2b", "1/3", "2/3", 0.3785]], "relaxed_in": "r²SCAN+rVV10", "starting_structure": "a calculated one from the Open Quantum Materials Database"}, "ground_state": {"method": "r²SCAN+rVV10", "program": "dft", "energy_above_hull_meV_per_atom": 0, "magnetic_order": "none"}, "notes_on_the_results": {"notes": ["The undoped crystal's own electrons and holes change the coefficient by 10 μV/K or more up to 10¹⁸ per cm³ at 900 K, and the second set's often at heavier doping and lower temperature too. Those values hang on the gap, and on giving electrons and holes the same relaxation time. r²SCAN usually makes a gap too narrow. HSE06 gives these bands a gap of 1.77 eV.", "The bands have a gap of 1.29 eV, against a gap of 1.30 eV without spin–orbit coupling.", "Within 0.3 eV of their top, the valence bands have maxima at a point near k = (0.06, 0.05, 0) (one valley), at Γ (one valley, 0.12 eV lower), at A (one valley, in one spin–orbit branch, 0.19 eV lower), at Γ (one valley, 0.22 eV lower) and further off at other points. Here k is in the reciprocal axes of the conventional cell. Valleys with a barrier of under 15 meV between them count as one. Where the coupling parts the spins, a valley that is named for a point may lie beside it. Where two bands cross, the interpolation can make the crossing look like a valley.", "The sums count the calculated bands' states within 1.2 eV of the band edges, with BoltzTraP2's limit on the Fermi function's argument (fd._FD_XMAX) set to 60. For the second set, our script finds the mean squared velocity at each energy in bins of 0.005 meV, on up to eight randomly shifted k-meshes.", "BoltzTraP2 interpolated the bands from 279 k-points that symmetry leaves distinct, and misses further points near the edges by about 1 meV. The crystal's lattice planes lie up to 11.9 Å apart, so each k-point near a band edge was put on a line of 16 across the zone, at right angles to those planes. As a check, the sums were repeated with lines of half as many, and with a Fourier series that is smoother from one line to the next, each time with other random shifts. That changes the given tables of Seebeck coefficients and conductivities by 4% or less, with a coefficient's size taken as at least 86 μV/K and at most 500. Any that it changes by over 5%, or doesn't give, is null, as is an axis's coefficient wherever its conductivity is. So is any mass or power factor that rests on one, or itself changes by over 10%, or whose best doping isn't settled.", "The undoped values hang on the gap, and the coefficient above all on the assumption that electrons and holes have the same relaxation time. At 600 and 900 K the two sets disagree even in its sign, so the bands alone don't settle it. At 600 K they hold only for a perfect crystal, since a real one's defects can outnumber so few carriers. At 300 K so few carriers cross the gap that they aren't given.", "The highest power factor is sought among the dopings of 10¹⁷ to 10²¹ per cm³ that give the coefficient the carriers' own sign, and leave the Fermi level within 0.5 eV of the gap. At 900 K it is still rising at one of those limits."]}, "run_times": {"this_property": ["r²SCAN single point, 2 runs (6 atoms): 6 s (72 k-points) and 8 s (400 k-points) on 4 vCPUs (AMD EPYC).", "r²SCAN single point with band energies, 3 runs (6 atoms, 72 k-points): from 6 s (bands at 24 k-points) to 9 s (bands at 64 k-points) on 4 vCPUs (AMD EPYC), summing to 22 s.", "r²SCAN+SOC single point with band energies, 2 runs (6 atoms, 72 k-points): 9 s (bands at 42 k-points) and 13 s (bands at 120 k-points) on 16 vCPUs (AMD EPYC).", "r²SCAN+SOC single point with band energies (6 atoms, 72 k-points, bands at 10 k-points): 10 s on 4 vCPUs (AMD EPYC).", "r²SCAN+SOC single point with band energies (6 atoms, 72 k-points, bands at 153 k-points): 98 s on 4 vCPUs (Intel Xeon).", "BoltzTraP2, band interpolation and Boltzmann transport, 3 runs (6 atoms, 20 bands): from 27 s to 37 s (both of those: 279 irreducible k-points) on 4 vCPUs (AMD EPYC), summing to 96 s.", "BoltzTraP2, band interpolation and search for valleys (6 atoms, 20 bands, 132 irreducible k-points): 6 s on 4 vCPUs (AMD EPYC).", "Together these used 22 vCPU-minutes."]}}